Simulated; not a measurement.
{"formula": "NaSn2SbCl8", "space_group": "P2/m", "property": "Mössbauer parameters", "of": {"nucleus": "121Sb"}, "method": {"name": "r²SCAN+rVV10", "program": "dft", "known_error": "In our tests its isomer shifts missed 16 measured ones by 0.5 mm/s on average, and its quadrupole couplings missed 83 measured ones of various elements, three of them Sb's, by 10% in the median."}, "notes": ["The parameters are for atoms at rest. Velocities are for the γ ray of 37.13 keV. The coupling is eQVzz, for the ground level's tabulated quadrupole moment Q of −543 mb (Stone, IAEA, INDC(NDS)-0833, 2021).", "The isomer shift is against InSb, from the density at the nucleus by a straight line that is fitted to the measured shifts of 16 sites. In our tests that line put InSb itself at +0.47 mm/s, and not at zero. How well it ranks similar crystals hasn't been tested.", "Spin–orbit coupling is left out, which can move the gradients at and beside Sn and Sb. In our tests it moved some heavy elements' by next to nothing, and Bi's in Bi₂Se₃ by over half.", "The remaining notes are on the crystal's structure and ground state.", "The gap of a halide in r²SCAN+rVV10 is typically 25 to 35% too narrow, by our tests.", "With spin–orbit coupling a gap in r²SCAN+rVV10 is usually too narrow, so it needn't be nearer the real one than the gap without."], "structure": {"cell": {"a": 6.368, "b": 8.133, "c": 6.662, "beta": 91.33}, "sites": [["Na", "1a", 0, 0, 0], ["Sn", "2l", 0.5, 0.2466, 0.5], ["Sb", "1b", 0, 0.5, 0], ["Cl", "2m", 0.2659, 0, 0.6518], ["Cl", "2n", 0.2223, 0.5, 0.6713], ["Cl", "4o", 0.2415, 0.2577, 0.1468]], "relaxed_in": "r²SCAN+rVV10", "starting_structure": "a calculated one from the Alexandria database"}, "values": {"sites": {"Sb": {"isomer_shift_mm_per_s": -10.55, "quadrupole_coupling_mm_per_s": -1.53, "Vzz_1e21_V_per_m2": 3.5, "asymmetry": 0.74, "Vzz_axis": "at 86° to its shortest bond (to Cl)"}}}, "ground_state": {"method": "r²SCAN+rVV10", "program": "dft", "energy_above_hull_meV_per_atom": 63, "magnetic_order": "none"}, "notes_on_the_results": {"notes": ["By Löwdin's projections, Sb's valence shell holds 1.95 s and 1.92 p electrons, of which the p orbital along the axis of Vzz holds 0.62 electrons, and the two across it 0.65 each on average. These counts move charge from anions to cations, so they compare only between sites with like neighbours, and to about 0.03 electron. In our tests an imbalance of under 0.2 electron followed the gradient poorly. In a few test crystals an s electron was worth about −19 mm/s of shift, and a p electron +1."]}, "run_times": {"this_property": ["r²SCAN+rVV10 single point with electric field gradients (12 atoms, 108 k-points): 14 s on 16 vCPUs (Intel Xeon).", "r²SCAN+rVV10 single point (12 atoms, 108 k-points): 11 s on 16 vCPUs (Intel Xeon).", "Together these used 6.7 vCPU-minutes."]}}